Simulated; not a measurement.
{"formula": "Sn2Te5", "space_group": "C2/m", "property": "surface energy and band edges", "of": {"face": "(0 0 1)", "termination": "half a plane of Te, with Te at 0.69 Å and Sn at 2.86 Å beneath it as cut"}, "method": {"name": "r²SCAN+rVV10 on a slab, with HSE06 for the band edges that are marked so", "program": "dft", "known_error": "In our tests on ten faces, ionisation energies were on average 0.4 eV off in HSE06 and 0.8 in r²SCAN, and up to 1.1 and 1.7 too low (MgO), and seven faces' affinities 0.3 and 0.4 eV off on average, and up to 0.9 and 1.2; the surface energy is untested."}, "notes": ["Layers, chains or molecules can stay where the learned potential left them, with forces under the limit, so the outer atoms' moves are unsure.", "The cut leaves half of one plane on each side, and a face that ends in a whole plane can have very different values.", "The cut breaks 6.5 Te–Te (3.06 Å) bonds per nm², besides 6.5 Sn–Te (3.59 Å) contacts, for the two new faces together.", "The slab is bare and stoichiometric. A learned potential (PET-OMat) chose its cut and starting positions, from which r²SCAN+rVV10 relaxed it, with its middle held. A reconstruction may have been missed.", "The values leave out spin–orbit coupling."], "caution": "The crystal's structure or ground state is in some doubt; see the notes after the results.", "structure": {"cell": {"a": 14.419, "b": 4.288, "c": 9.673, "beta": 124.97}, "sites": [["Sn", "4i", 0.3779, 0, 0.6386], ["Te", "2a", 0, 0, 0], ["Te", "4i", 0.1191, 0, 0.5709], ["Te", "4i", 0.3899, 0, 0.0872]], "relaxed_in": "r²SCAN+rVV10", "starting_structure": "a calculated one from the Alexandria database", "slab": {"atoms": 42, "thickness_A": 23.8, "surface_cell": {"a": 7.52, "b": 8.58, "gamma": 73.4}}}, "values": {"surface_energy_J_per_m2": 0.28, "ionisation_energy_eV": 4.69, "electron_affinity_eV": 4.51, "ionisation_energy_hse06_eV": 4.8, "electron_affinity_hse06_eV": 4.41, "gap_at_face_eV": 0.17, "tensile_surface_stress_averaged_over_directions_N_per_m": 0.2, "outer_atoms_move_out_from_slab_middle_A": {"Te": 0.19}}, "ground_state": {"method": "r²SCAN+rVV10", "program": "dft", "energy_above_hull_meV_per_atom": 74, "magnetic_order": "none"}, "notes_on_the_results": {"notes": ["The remaining notes are on the crystal's structure and ground state.", "In r²SCAN+rVV10, a gap as narrow as this crystal's is often half the real one, or less."]}, "run_times": {"this_property": ["The learned potential PET-OMat, first guess at the structure, which DFT may not use (7 atoms): 9 s on 4 vCPUs (AMD EPYC).", "The learned potential PET-OMat, screening and relaxations of candidate slabs, 3 runs (at most 128 atoms): from 21 s (1 face) to 2.2 min (14 faces) on 16 vCPUs, summing to 3.0 min.", "r²SCAN+rVV10 relaxation in a fixed cell (21 atoms, 18 k-points, cell with vacuum, 7 steps): 46 s on 16 vCPUs (Intel Xeon).", "r²SCAN+rVV10 single point, 3 runs: from 20 s (21 atoms, 21 k-points, cell with vacuum) to 38 s (7 atoms, 126 k-points) on 4 vCPUs, summing to 79 s.", "r²SCAN+rVV10 relaxation in a fixed cell (28 atoms, 18 k-points, cell with vacuum, 9 steps): 3.0 min on 4 vCPUs (Intel Xeon 6975P-C).", "r²SCAN+rVV10 relaxation in a fixed cell, 5 runs (cell with vacuum): from 12 s (14 atoms, 18 k-points, 5 steps) to 1.9 min (21 atoms, 45 k-points, 12 steps) on 16 vCPUs (Intel Xeon), summing to 4.3 min.", "r²SCAN+rVV10 single point, 2 runs (28 atoms, cell with vacuum): 98 s (21 k-points) and 1.8 min (16 k-points) on 4 vCPUs (Intel Xeon).", "r²SCAN+rVV10 single point, 7 runs: from 8 s (21 atoms, 8 k-points, cell with vacuum) to 70 s (21 atoms, 91 k-points, cell with vacuum) on 16 vCPUs, summing to 3.4 min.", "r²SCAN+rVV10 single point with band energies, 2 runs (cell with vacuum): 35 s (28 atoms, 21 k-points, bands at 21 k-points) and 97 s (42 atoms, 16 k-points, bands at 20 k-points) on 16 vCPUs.", "r²SCAN+rVV10 single point with band energies (7 atoms, 81 k-points, bands at 1 k-point): 5 s on 4 vCPUs (AMD EPYC 9R45).", "HSE06 single point with band energies, 2 runs (7 atoms, 81 k-points): 31 s (bands at 9 k-points) and 32 s (bands at 5 k-points) on 16 vCPUs (AMD EPYC).", "HSE06 single point, 3 runs (cell with vacuum): from 46 s (14 atoms, 15 k-points) to 76 s (28 atoms, 6 k-points) on 16 vCPUs, summing to 3.2 min.", "Together these used 5.3 vCPU-hours.", "These runs were for 3 cuts of its faces together."]}}